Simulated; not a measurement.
{"property": "capture of carriers at a defect's level", "host": "rutile TiO₂", "formula": "TiO2", "space_group": "P4_2/mnm", "defect": "Os on a site of Ti", "symbol": "Os_Ti", "level": "(+1/0)", "series": ["Capture at the levels of Os_Ti in rutile TiO₂", "Capture at the (+1/0) level of Os_Ti in rutile TiO₂, alone and with a neighbouring defect", "Capture at the (+1/0) level of defects on a site of Ti in rutile TiO₂", "Capture at the (+1/0) level of Os on a cation's site, in several hosts"], "method": "Every value is calculated by DFT, and not measured, in our plane-wave PAW DFT code. Each is under its method's name: the screened hybrid HSE06; DD-r²SCAN, which is r²SCAN with a share of 1/ε∞ = 0.143 of unscreened exact exchange; the middle-range hybrid HISS; or plain r²SCAN, whose gap is too narrow. The cell has 144 sites, on r²SCAN's lattice, with one mean-value k-point and smooth cutoffs centred on 510 eV (HSE06 and HISS) and 540 eV (DD-r²SCAN and r²SCAN). Each charge's start came from a search of many sites, shapes and spins in r²SCAN and HSE06. HSE06 relaxed those starts. To find two states that a downhill path joins, one charge's structure is then given the other charge and relaxed. Each method relaxed both states at those spins, and followed each along the line through the minima, with closed shells kept unpolarised. Lower electronic states were searched for at both minima's structures, and not at the other points. The points take a looser SCF tolerance than the default, which moved a test's energy by under 0.2 meV. Where the carrier leaves its orbital on the defect, the difference of the two curves is extended as a straight line. Levels have Kumagai and Oba's correction (Phys. Rev. B 89, 195205), and count from that method's own band edges. The ions beyond the cell are added, as a second vibration that a point charge displaces, to the relaxation energies, Huang–Rhys factors, light, barriers and cross-sections. Cross-sections follow Alkauskas, Yan and Van de Walle (Phys. Rev. B 90, 075202), on each method's anharmonic curves. All take HSE06's electron–phonon coupling with the bands within 26 meV of the edge, uncorrected for the cell's charge, and a point charge's Sommerfeld factor at HSE06's harmonic mean mass. That analysis is by our own code. There is no spin–orbit coupling, dispersion term, vibrational entropy or narrowing of the gap by vibrations.", "lab_check": {"result": "This kind missed most of the marks that were set before it was compared with measurements. Only its levels passed. The figures are HSE06's, mostly for Si, Ge and GaN, and no gate oxide or silicon nitride was checked.", "levels": "Passed in HSE06 and DD-r²SCAN, and missed in the other two. 55 of 57 were found, and missed by 0.13 eV on average (10% of the gap), and by up to 0.67. DD-r²SCAN's missed by 0.13, HISS's by 0.18 and r²SCAN's by 0.28. Differences within a host missed by 0.14 eV, which is 90% of their mean size, though those over 0.2 eV had the right sign in 93% of pairs. The only three in oxides (Ga₂O₃ and ZnO) were all about 0.4 eV too shallow (34 to 71% of their depth). HSE06's gaps of GaN and AlN are 8% too narrow, and the other hybrids' 5 to 16% too wide. Oxides' gaps may be further off.", "relaxation_energies": "Missed. 20 were too large by 0.17 eV on average (53% of the measured mean), as an offset and not a factor, and the other hybrids' were larger still. In GaN about 0.07 eV of that comes from how the measured ones are defined. Changes within a host were good to 28%, and those over 0.1 eV had the right sign in 96% of pairs. Ten phonon energies were 37% too low, largely as they leave out the ions beyond the cell.", "light": "Missed. All 16 energies were too low, by 0.45 eV on average (17%; DD-r²SCAN's missed by 12% and HISS's by 11%) and by up to 1.3 in ZnO, though changes over 0.2 eV within a host all had the right sign. Ten widths in GaN were within 11% on average, but their order was unreliable.", "cross_sections": "Missed badly. 30 of 44 got a value. The 16 that release under three times their relaxation energy were off by a median factor of 10, and by up to 10⁵. The other 14 were off by a median factor of about 6,000, and by up to 10¹⁰ or more, nearly all too low, as were all 7 at attractive centres.", "barriers": "Missed. The cross-sections' own had a value for only 11, which missed by 0.02 eV on average, or as much as their size. Of the 16 classical barriers on the curves, 8 were under 0.1 eV, and the rest were 0.12 to 2.3 eV. So a high barrier or a small cross-section here doesn't show that the real capture is slow."}, "known_error": "A random sample, of 69 levels of 25 defects, was repeated in HSE06 in a cell about twice as large, at one k-point. In gaps over 2 eV the levels moved by 0.3% of the gap on average, the relaxation energies by 1.5% of their mean and the barriers by 5% of theirs. In narrower gaps those were 1.3%, 7% and 27%, the last mostly in a few cases. Cross-sections typically moved under twofold, but at worst by over 10⁵ (in Ge). By the later, fuller set of those repeats, about one in nine distances between the minima, and one in seven Huang–Rhys factors, moved by 10% or more. Searching 26 crossings in all coordinates changed their barriers by about 20% of their mean, and lowered 5 by over 0.1 eV. In a small cell, VASP's HSE06 repeated 172 sums of the two relaxation energies to 0.3% of their mean in the wider gaps, and to 0.5% in the narrower. In one more it ended in another electronic state, and was 55% higher. A barrier that rests on an extended curve is rough. Searching 47 defects again, with three times the random moves, found a state that was over 0.1 eV lower at 5 of their 154 stable charges (3%), all in oxides.", "definitions": "Q is the mass-weighted distance along the straight line from the higher charge's minimum (x = 0) to the lower's (x = 1). A charge's relaxation energy is its energy at the other's structure above its own minimum. Its phonon energy is from the cell's curvature along Q about that minimum, and its Huang–Rhys factor counts the phonons in its relaxation. A barrier on the curves is the least classical energy at which the two states meet, with the carrier at its band's edge. Tunnelling or a crossing off the line can make a real activation energy far lower, and a repulsive centre's field adds to it. Marcus's is (released − λ)²/4λ, for the mean relaxation energy λ, where the two are within twofold. A capture is inverted if it releases more than the final charge's relaxation energy. Light's energies are vertical ones, between the level and that band's edge. They're given where they lie in the gap and both charges keep the carrier on the defect, and don't show that it glows. A width is at half height, for a Gaussian. It takes one vibration along the line for all those in the cell, and so is narrower than they would give wherever soft and stiff ones both take part. A cross-section is for direct capture by many phonons alone, into one final structure, and is the coefficient over √(3kT/m), with the density-of-states mass. It leaves out capture through excited or hydrogen-like states, other vibrations, Auger capture and light, so a real one can be far larger. The carrier is taken to be in its band, though many oxides trap holes by themselves. A host's atom between the sites, with an empty site beside it, has sometimes just swung aside by about 1 Å, with its bonds whole. A small v is a vacancy.", "notes_with_values_in_HSE06_unless_they_name_another_method": ["This host has a very soft polar vibration, so its values depend more than most on the cell and the lattice.", "In this host HSE06 traps a hole with no defect, about 0.23 eV from its band's edge, and an electron about 0.21 eV from its own. So a defect binds one only by as much as its level is deeper than that.", "Some of these results are doubtful; see the notes after them."], "band_gap_eV": {"HSE06": 3.42, "DD-r²SCAN": 3.47, "HISS": 4.16, "r²SCAN": 2.22}, "level_above_valence_band_eV": {"HSE06": 2.33, "DD-r²SCAN": 2.4, "HISS": 2.76, "r²SCAN": 1.69}, "distance_between_the_minima_u½Å": {"HSE06": 2.39, "DD-r²SCAN": 2.02, "HISS": 1.32, "r²SCAN": 1.98}, "longest_move_of_an_atom_Å": {"HSE06": 0.13, "DD-r²SCAN": 0.12, "HISS": 0.08, "r²SCAN": 0.14}, "part_of_each_relaxation_energy_from_ions_beyond_the_cell_eV": 0.26, "states": [{"charge": 1, "net_spin_μB": 3, "structure_in_HSE06": "One Os lies on a 6-fold site of Ti, with 6 O at 1.94 to 1.96 Å.", "relaxation_energy_eV": {"HSE06": 0.94, "DD-r²SCAN": 0.92, "HISS": 0.96, "r²SCAN": 0.83}, "phonon_energy_meV": {"HSE06": 33, "DD-r²SCAN": 38, "HISS": 59, "r²SCAN": 36}, "Huang_Rhys_factor": {"HSE06": 24.0, "DD-r²SCAN": 20.0, "HISS": 14.0, "r²SCAN": 19.0}}, {"charge": 0, "net_spin_μB": 2, "structure_in_HSE06": "One Os lies on a 6-fold site of Ti, with 6 O at 1.95 to 2.02 Å.", "relaxation_is_a_rough_one_from_an_extended_curve_in": "r²SCAN", "relaxation_energy_eV": {"HSE06": 0.86, "DD-r²SCAN": 0.81, "HISS": 0.93, "r²SCAN": 0.69}, "phonon_energy_meV": {"HSE06": 31, "DD-r²SCAN": 35, "HISS": 57, "r²SCAN": 33}, "Huang_Rhys_factor": {"HSE06": 22.0, "DD-r²SCAN": 18.0, "HISS": 15.0, "r²SCAN": 16.0}}], "electron_capture": {"reaction": "Os_Ti(+1) + e⁻ → Os_Ti(0)", "centre": "attractive", "energy_released_eV": {"HSE06": 1.09, "DD-r²SCAN": 1.08, "HISS": 1.4, "r²SCAN": 0.52}, "barrier_rests_on_an_extended_curve_in": "HSE06, DD-r²SCAN, HISS and r²SCAN", "barrier_on_the_curves_eV": {"HSE06": 0.02, "DD-r²SCAN": 0.02, "HISS": 0.06, "r²SCAN": 0.01}, "Marcus's_barrier_eV": {"HSE06": 0.01, "DD-r²SCAN": 0.01, "HISS": 0.06, "r²SCAN": 0.02}, "emitted_light_eV": {"HSE06": 0.23, "DD-r²SCAN": 0.27, "HISS": 0.47}, "absorbed_light_that_frees_the_carrier_eV": {"HSE06": 2.03, "DD-r²SCAN": 1.99, "HISS": 2.35, "r²SCAN": 1.36}, "doubts_on_the_cross_section": "An attractive centre often captures much faster through its hydrogen-like states.", "direct_multiphonon_cross_section_at_300_K_cm²": {"HSE06": 5.3e-15, "DD-r²SCAN": 3.7e-15, "HISS": 6.2e-16, "r²SCAN": 3.9e-15}, "its_range_among_the_hybrids_in_decades": 0.9, "in_HSE06": {"coupling_eV_per_u½Å": 0.024, "coupling_taken_at": "Os_Ti(0)", "Sommerfeld_factor_at_300_K": 1.1, "coefficient_at_300_K_cm³_per_s": 6.6e-08, "cross_section_cm²": {"150 K": 7.6e-15, "450 K": 4.3e-15}, "its_activation_energy_near_300_K_eV": -0.01}}, "hole_capture": {"reaction": "Os_Ti(0) + h⁺ → Os_Ti(+1)", "centre": "neutral", "energy_released_eV": {"HSE06": 2.33, "DD-r²SCAN": 2.4, "HISS": 2.76, "r²SCAN": 1.69}, "Marcus's_barrier_eV": {"HSE06": 0.57, "DD-r²SCAN": 0.68, "HISS": 0.88, "r²SCAN": 0.28}, "emitted_light_eV": {"HSE06": 1.39, "DD-r²SCAN": 1.48, "HISS": 1.8, "r²SCAN": 0.86}, "its_width_at_0_K_eV": {"HSE06": 0.5, "DD-r²SCAN": 0.52, "HISS": 0.6, "r²SCAN": 0.5}, "absorbed_light_that_frees_the_carrier_eV": {"HSE06": 3.18, "DD-r²SCAN": 3.2, "HISS": 3.69}, "doubts_on_the_cross_section": "The coupling along the line is very weak, as it is where symmetry forbids it, so other vibrations, or a band just past the edge, may carry the capture.", "direct_multiphonon_cross_section_at_300_K_cm²": {"HSE06": "under 1e-24", "DD-r²SCAN": "under 1e-24", "HISS": "under 1e-24", "r²SCAN": 6.4e-23}, "in_HSE06": {"coupling_eV_per_u½Å": 0.0001, "coupling_taken_at": "Os_Ti(0)", "Sommerfeld_factor_at_300_K": 1.0}}, "agreement_between_methods": {"the_level_lies": {"in the gap's upper half": "HSE06, DD-r²SCAN, HISS and r²SCAN"}, "the_lower_barrier_on_the_curves_is": {"the electron's": "HSE06, DD-r²SCAN, HISS and r²SCAN"}, "the_electron's_capture_is": {"inverted": "HSE06, DD-r²SCAN and HISS", "not inverted": "r²SCAN"}, "the_hole's_capture_is": {"inverted": "HSE06, DD-r²SCAN, HISS and r²SCAN"}, "range_of_λ_among_the_hybrids_as_percent_of_its_mean": 9}, "atoms_in_HSE06": {"orbital_that_takes_the_carrier": "By Löwdin's projections at x = 0.5 and one k-point, which can make like atoms differ, it has 68% on Os1 (mostly d), and 1% on the half of the atoms that is furthest from the defect.", "bonds_and_near_distances_that_change_most_Å_from_+1_to_0": ["O9–Ti2 1.889 → 2.003", "O4–Ti2 2.002 → 1.891", "Ti1–O3 2.005 → 1.894", "Ti1–O7 1.887 → 1.998", "O2–Ti2 2.007 → 1.897", "O8–Ti2 1.885 → 1.993"], "columns": "atom | place at x = 0, in Å from the defect's middle | move to x = 1, in Å | moments at x = 0 and 1, in μB | Bader charges likewise", "nearest_atoms": ["Os1 | 0.00 0.00 0.00 | 0.00 0.00 0.00 | 2.02 1.43 | 2.51 2.15", "O1 | 0.90 -0.89 1.47 | 0.03 -0.03 0.06 | 0.14 0.05 | -1.16 -1.16", "O2 | 0.90 -0.89 -1.47 | 0.03 -0.04 -0.06 | 0.14 0.05 | -1.16 -1.16", "O3 | -0.89 0.90 1.47 | -0.03 0.04 0.06 | 0.14 0.05 | -1.16 -1.16", "O4 | -0.89 0.90 -1.47 | -0.04 0.03 -0.06 | 0.14 0.05 | -1.16 -1.16", "O5 | -1.38 -1.38 0.00 | 0.00 0.00 0.01 | 0.09 0.10 | -1.17 -1.19", "O6 | 1.39 1.39 0.00 | -0.01 0.00 0.00 | 0.09 0.10 | -1.18 -1.19", "Ti1 | 0.01 0.01 3.03 | 0.00 0.01 -0.13 | 0.02 0.00 | 2.46 2.45", "Ti2 | 0.00 0.00 -3.03 | 0.00 0.00 0.13 | 0.02 0.00 | 2.46 2.45", "O7 | 0.89 -0.89 4.43 | 0.00 0.00 0.01 | 0.00 0.00 | -1.22 -1.23", "O8 | -0.89 0.90 -4.43 | -0.01 0.00 -0.01 | 0.00 0.00 | -1.22 -1.23", "O9 | 0.90 -0.89 -4.43 | 0.00 -0.01 -0.01 | 0.00 0.00 | -1.22 -1.23", "Ti3 | 2.26 -2.35 4.43 | -0.03 0.08 0.01 | 0.00 0.00 | 2.46 2.46"]}, "curves_in_HSE06": {"columns": "x | Q in u½Å | the cell's energy in eV above its own minimum, of Os_Ti(+1) | of Os_Ti(0). Brackets mark a point that the curve leaves out, as one charge's electrons are changing their state there or before it, and a dash one that wasn't obtained.", "points": ["-1.71 | -4.08 | 2.627 | –", "-1.29 | -3.09 | 1.424 | –", "-0.88 | -2.10 | 0.620 | –", "-0.44 | -1.06 | 0.151 | (1.047)", "0.00 | 0.00 | 0.000 | (0.602)", "0.25 | 0.60 | 0.045 | 0.344", "0.50 | 1.20 | 0.175 | 0.155", "0.75 | 1.80 | 0.388 | 0.039", "1.00 | 2.39 | 0.681 | 0.000", "1.47 | 3.53 | 1.462 | 0.149", "1.94 | 4.65 | 2.537 | 0.618", "2.40 | 5.73 | 3.888 | 1.420", "2.85 | 6.82 | (4.887) | 2.620"]}, "host_crystal": {"primitive_cell_Å": ["0.0000 0.0000 2.9532", "4.5962 0.0000 0.0000", "0.0000 4.5962 0.0000"], "supercell_matrix": [[3, 0, 2], [-3, 2, 0], [-3, 0, 2]], "nearest_image_Å": 12.8, "means_over_directions_in_r²SCAN": {"optical_permittivity": 7.0, "static_permittivity": 562.0, "mean_longitudinal_optical_phonon_meV": 95}, "masses_of_one_band_and_valley_in_HSE06": {"electron": {"density_of_states": 0.89, "harmonic_mean": 0.84}, "hole": {"density_of_states": 2.6, "harmonic_mean": 2.6}}}, "notes_on_the_results": {"notes_with_values_in_HSE06_unless_they_name_another_method": ["In HSE06 and DD-r²SCAN the carrier changes its orbital on the defect between the minima. The curves keep to one orbital, so barriers beyond that change are less sure."]}, "run_times": ["HSE06 relaxation and search for lower electronic states in our DFT code, 3 runs (144 atoms): 48 to 73 s each on one H100.", "HSE06 in our DFT code: both charges' relaxations, the points of both curves, and the searches for lower electronic states (144 atoms): 261 s on one H100.", "HSE06 relaxation of the perfect supercell, and band edges in the primitive cell, in our DFT code (144 atoms): 18 s on one H200.", "HSE06 electron–phonon couplings with the band edges in our DFT code (144 atoms): 149 s on one H100.", "DD-r²SCAN in our DFT code: both charges' relaxations, the points of both curves, and the searches for lower electronic states (144 atoms): 287 s on one H100.", "DD-r²SCAN relaxation of the perfect supercell, and band edges in the primitive cell, in our DFT code (144 atoms): 30 s on one H200.", "HISS in our DFT code: both charges' relaxations, the points of both curves, and the searches for lower electronic states (144 atoms): 280 s on one H100.", "HISS relaxation of the perfect supercell, and band edges in the primitive cell, in our DFT code (144 atoms): 29 s on one H100.", "r²SCAN in our DFT code: both charges' relaxations, the points of both curves, and the searches for lower electronic states (144 atoms): 966 s on 32 vCPUs (Intel Xeon 6975P-C).", "r²SCAN relaxation of the perfect supercell, and band edges in the primitive cell, in our DFT code (144 atoms): 14 s on 32 vCPUs (AMD EPYC)."]}